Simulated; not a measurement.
{"formula": "Ba2CuN2", "space_group": "I4/mmm", "property": "electric field gradients and quadrupole couplings", "method": {"name": "r²SCAN", "program": "dft", "known_error": "In our tests on 74 crystals, none a known magnet or with a U, 83 quadrupole couplings lay typically 10% from the measured ones, but small ones can be far off, and in four salts with nearly degenerate d orbitals Fe's Mössbauer splittings were mostly 1.6 to 3 times too large."}, "notes": ["The gradients are for atoms at rest. Vzz is the tensor's principal value of largest size. A coupling is the size of eQVzz/h, for the isotope's tabulated quadrupole moment Q (Stone, IAEA, INDC(NDS)-0833, 2021).", "The gradients are those of the magnetic state, whose order, uneven filling of the orbitals or slight distortion can give a site a gradient or an asymmetry that the structure's symmetry forbids. Where it makes a site's atoms differ, the largest is given. An NQR line leaves out the hyperfine field of that order, which would split it.", "The remaining notes are on the crystal's structure and ground state.", "r²SCAN can give a metal moments that are too large, or that the real one lacks, and can choose the wrong order."], "caution": "Some of these results are doubtful; see the notes after them.", "values": {"sites": {"Ba": {"Vzz_1e21_V_per_m2": 12.7, "asymmetry": 0.0, "isotope": "137Ba", "quadrupole_coupling_size_MHz": 72.5, "highest_NQR_line_MHz": 36.2}, "Cu": {"Vzz_1e21_V_per_m2": -12.3, "asymmetry": 0.0, "Vzz_axis": "along c (towards a neighbouring N)", "isotope": "63Cu", "quadrupole_coupling_size_MHz": 65.6, "highest_NQR_line_MHz": 32.8}, "N": {"Vzz_1e21_V_per_m2": -1.39, "asymmetry": 0.0, "isotope": "14N", "quadrupole_coupling_size_MHz": 0.689, "highest_NQR_line_MHz": 0.517}}}, "structure": {"cell": {"a": 4.075, "c": 12.948}, "sites": [["Ba", "4e", 0, 0, 0.3501], ["Cu", "2a", 0, 0, 0], ["N", "4e", 0, 0, 0.1381]], "relaxed_in": "r²SCAN", "starting_structure": "a calculated one from the Alexandria database"}, "ground_state": {"method": "r²SCAN", "program": "dft", "energy_above_hull_meV_per_atom": 80, "magnetic_order": "ferromagnetic", "kind_of_order_is_decided_in_this_method": false}, "notes_on_the_results": {"notes": ["By Löwdin's projections, Cu's d orbitals hold 9.46 electrons, and dxy + dx²−y² − (dxz + dyz)/2 − dz² is +0.35, with z along the axis of Vzz. These counts move charge from anions to cations, so they compare only between sites with like neighbours, and to about 0.03 electron. A positive imbalance makes Vzz more positive, but uneven p orbitals, which aren't counted, often outweigh it.", "At Ba and N, a coarser mesh of k-points may change the gradient by up to a quarter, or by 0.04 × 10²¹ V/m² where it is small.", "The remaining notes are on the crystal's structure and ground state.", "The magnetic order is undecided, since the lowest states are too close to rank with confidence."]}, "run_times": {"this_property": ["r²SCAN single point with electric field gradients (5 atoms, 4,000 k-points, spin-polarised): 35 s on 16 vCPUs (AMD EPYC).", "r²SCAN single point with electric field gradients (5 atoms, 1,728 k-points, spin-polarised): 48 s on 4 vCPUs (AMD EPYC).", "r²SCAN single point (5 atoms, 1,152 k-points, spin-polarised): 48 s on 4 vCPUs (AMD EPYC).", "Together these used 16 vCPU-minutes."]}}